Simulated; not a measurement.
{"formula": "VWRu2", "space_group": "P4/mmm", "property": "Bader charges", "method": {"name": "r²SCAN, with Bader's analysis of the density", "program": "our DFT code", "known_error": "In our tests on over 100 crystals, our DFT code's and VASP's mean charges of an element differed by 0.01 e in the median, and by about 0.3 e at most, in perchlorates, where our DFT code's match a calculation with all the electrons."}, "notes": ["A Bader charge is not an oxidation state: in a salt it's usually smaller, and in an alloy it also counts how the atoms share the space.", "Our own script averages the atoms' charges, and gives any maximum of the density on a bond between two like atoms of a non-metal or metalloid to those atoms.", "Electrons between the atoms, as in an electride, count as an atom's unless the density has a maximum there.", "The values leave out spin–orbit coupling."], "values": {"mean_charges_e": {"V": 1.15, "W": 0.59, "Ru": -0.87}, "mean_basin_volumes_Å3": {"V": 8.6, "W": 15.1, "Ru": 16.3}}, "structure": {"cell": {"a": 2.871, "c": 6.827}, "sites": [["V", "1a", 0, 0, 0], ["W", "1b", 0, 0, 0.5], ["Ru", "2h", 0.5, 0.5, 0.2187]], "relaxed_in": "r²SCAN", "starting_structure": "a calculated one from the Alexandria database"}, "ground_state": {"method": "r²SCAN", "program": "our DFT code", "energy_above_hull_meV_per_atom": 88, "magnetic_order": "none"}, "run_times": {"this_property": ["Our DFT code, r²SCAN single point with Bader charges (4 atoms, 3,584 k-points): 29 s on 4 vCPUs (Intel Xeon)."]}}